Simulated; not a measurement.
{"formula": "C16H14CoN4O2S2", "space_group": "P-1", "property": "band gap", "method": {"name": "HSE06, without phonons or spin–orbit coupling", "program": "dft", "known_error": "In our tests on 44 magnetic insulators of 3d metals, HSE06 missed the measured gap, mostly an edge of absorption, by 0.7 eV on average, and was usually too wide."}, "notes": ["Whether the gap is direct is judged in the zone of the magnetic cell, which is twice as large as the crystal's primitive cell and folds its bands.", "Excitations within a partly filled d shell can absorb light far below this gap.", "The remaining notes are on the crystal's structure and ground state.", "r²SCAN+rVV10 can choose the wrong magnetic order, or give one to a crystal that really has none."], "caution": "The crystal's structure or ground state is in some doubt; see the notes after the results.", "values": {"band_gap_eV": 2.75, "gap_type": "indirect", "least_direct_gap_eV": 2.79}, "structure": {"cell": {"a": 5.568, "b": 8.272, "c": 10.01, "alpha": 79.19, "beta": 85.57, "gamma": 67.53}, "sites": [["Co", "1a", 0, 0, 0], ["C", "2i", 0.0102, 0.5113, 0.7586], ["C", "2i", 0.057, 0.3574, 0.8539], ["C", "2i", 0.1039, 0.1594, 0.4536], ["C", "2i", 0.1845, 0.4402, 0.3373], ["C", "2i", 0.2495, 0.2792, 0.4471], ["C", "2i", 0.2639, 0.7011, 0.2338], ["C", "2i", 0.3241, 0.5494, 0.3308], ["C", "2i", 0.5833, 0.9001, 0.8724], ["O", "2i", 0.4183, 0.2507, 0.5289], ["N", "2i", 0.0753, 0.7492, 0.1418], ["N", "2i", 0.243, 0.0644, 0.1008], ["H", "2i", 0.1065, 0.7675, 0.5447], ["H", "2i", 0.1257, 0.5904, 0.7613], ["H", "2i", 0.1482, 0.0954, 0.3636], ["H", "2i", 0.163, 0.0583, 0.5443], ["H", "2i", 0.207, 0.3172, 0.9294], ["H", "2i", 0.3675, 0.7889, 0.23], ["H", "2i", 0.4791, 0.518, 0.4014], ["S", "2i", 0.3439, 0.8476, 0.8386]], "relaxed_in": "r²SCAN+rVV10", "starting_structure": "a measured one from the Crystallography Open Database"}, "ground_state": {"method": "r²SCAN+rVV10", "program": "dft", "energy_above_hull_meV_per_atom": 253, "band_gap_eV": 1.3, "magnetic_order": "antiferromagnetic"}, "notes_on_the_results": {"notes": ["The remaining notes are on the crystal's structure and ground state.", "The crystal's relaxation moved far from the starting structure.", "Its volume ends 9% smaller than in the measured structure from which it began. The calculation leaves out thermal and zero-point expansion.", "An atom of Co has a shortest bond of 2.02 Å, against 2.22 in the starting structure."]}, "run_times": {"this_property": ["HSE06 single point with band energies (78 atoms, 12 k-points, bands at 7 k-points, spin-polarised): 2.2 min on 32 vCPUs (AMD EPYC)."]}}